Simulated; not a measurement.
{"formula": "AgAlF5", "space_group": "Immm", "property": "band gap", "method": {"name": "HSE06, without phonons or spin–orbit coupling", "program": "dft", "known_error": "We have no test on such magnets, and in our tests on 44 magnetic insulators of 3d metals HSE06 missed the measured gap by 0.7 eV on average."}, "notes": ["Whether the gap is direct is judged in the zone of the magnetic cell, which is twice as large as the crystal's primitive cell and folds its bands.", "The remaining notes are on the crystal's structure and ground state.", "r²SCAN can choose the wrong magnetic order, or give one to a crystal that really has none."], "structure": {"cell": {"a": 3.649, "b": 6.439, "c": 7.669}, "sites": [["Ag", "2a", 0, 0, 0], ["Al", "2c", 0.5, 0.5, 0], ["F", "2d", 0.5, 0, 0.5], ["F", "4h", 0, 0.279, 0.5], ["F", "4i", 0, 0, 0.2656]], "relaxed_in": "r²SCAN", "starting_structure": "a calculated one from the Alexandria database"}, "values": {"band_gap_eV": 2.66, "gap_type": "indirect", "least_direct_gap_eV": 2.77, "sizes_of_the_largest_moments_within_atomic_spheres_μB": {"Ag": 0.67}}, "ground_state": {"method": "r²SCAN", "program": "dft", "energy_above_hull_meV_per_atom": 61, "band_gap_eV": 0.8, "magnetic_order": "antiferromagnetic"}, "run_times": {"this_property": ["HSE06 single point with band energies (14 atoms, 45 k-points, bands at 7 k-points, spin-polarised): 35 s on 16 vCPUs (AMD EPYC)."]}}